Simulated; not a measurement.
{"formula": "Na6HfO5", "space_group": "I4mm", "property": "orbital make-up of the electronic states", "method": {"name": "r²SCAN, with Löwdin's projections of the states", "program": "our DFT code", "known_error": "In our tests on 61 crystals, our DFT code and VASP agreed within 0.05 eV on a centre and 1 point on a share nine times in ten, but another choice of orbitals often changes a share by 10 to 60% of itself, and typically moves a centre by 0.1 eV, or by 0.3 for an early metal's d and 0.7 for a metal's p."}, "notes": ["Our DFT code projects the states on free atoms' orbitals, made orthogonal by Löwdin's method, and our own script averages over energy, so counts and shares are approximate.", "A shell's centre is the mean energy of the middle 80% of its filled states, over all its element's atoms, and its marks are the means around their 10% and 90% points. Its count includes its share of the bonds, so a formally empty shell has one too.", "What a shell has below the lowest energy that is counted, as in the 2s bands of N, O and F, is left out, so its count can be short.", "Energies are from the valence-band top, and states are counted down to −12 eV. A shell may have gaps between its marks, so its centre is a mean and needn't be a level. Weight in a distant band can pull a mark far out, and the centre too.", "The shares of the highest filled and the lowest empty state are means over any states that are degenerate with them. Those within 0.3 eV can differ, since a flatter band nearby can outweigh that state.", "These states are calculated without spin–orbit coupling, which would split Hf 5d.", "The remaining notes are on the crystal's structure and ground state.", "The gap in r²SCAN is typically 20 to 30% too narrow, by our tests."], "caution": "Some of these results are doubtful; see the notes after them.", "values": {"filled_shells": {"Hf 5d": {"electrons_per_atom": 1.9, "centre_eV": -2.43, "lower_mark_eV": -2.8, "upper_mark_eV": -1.9}, "O 2p": {"electrons_per_atom": 5.2, "centre_eV": -1.48, "lower_mark_eV": -2.7, "upper_mark_eV": -0.5}}, "shares_within_0.3_eV_of_the_valence_band_top_percent": {"O 2p": 98, "the rest": 2}, "shares_within_0.3_eV_of_the_conduction_band_bottom_percent": {"O 2p": 3, "the rest": 96}, "shares_of_the_highest_filled_state_percent": {"O 2p": 99, "the rest": 1}, "shares_of_the_lowest_empty_state_percent": {"O 2p": 1, "the rest": 99}}, "structure": {"cell": {"a": 7.625, "c": 5.421}, "sites": [["Na", "4b", 0, 0.5, 0], ["Na", "8c", 0.1989, 0.1989, 0.1044], ["Hf", "2a", 0, 0, 0.6576], ["O", "2a", 0, 0, 0.2946], ["O", "8d", 0.2633, 0, 0.7598]], "relaxed_in": "r²SCAN", "starting_structure": "a calculated one, made by putting other elements into a structure from the Materials Project or the Crystallography Open Database and relaxing it with the learned potential PET-OMat"}, "ground_state": {"method": "r²SCAN", "program": "our DFT code", "energy_above_hull_meV_per_atom": 15, "magnetic_order": "none"}, "notes_on_the_results": {"notes": ["The rest of the states lies in shells that aren't named, such as most elements' outer s, or in no orbital, as between the atoms. At the conduction-band bottom it is so large that the named shells are a poor description. Most metals' empty p shells aren't projected on, so their neighbours' counts and shares take in part of that weight."]}, "run_times": {"this_property": ["Our DFT code, r²SCAN single point with density of states (12 atoms, 6×6×6 k-mesh, 13×13×13 k-mesh for the density of states): 12 s on 16 vCPUs (AMD EPYC)."]}}